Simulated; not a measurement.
{"formula": "SrHgAl2Br8", "space_group": "R-3", "property": "electric field gradients and quadrupole couplings", "method": {"name": "r²SCAN+rVV10", "program": "dft", "known_error": "These runs use's own PAW data, which differ from the ground state's."}, "notes": ["The gradients are for atoms at rest. Vzz is the tensor's principal value of largest size. A coupling is the size of eQVzz/h, for the isotope's tabulated quadrupole moment Q (Stone, IAEA, INDC(NDS)-0833, 2021). A site's number counts its element's sites in the structure's order.", "Spin–orbit coupling is left out, which can move the gradients at and beside Hg. In our tests it moved some heavy elements' by next to nothing, and Bi's in Bi₂Se₃ by over half.", "We haven't compared a gradient at Hg with measurement, so the known error doesn't cover it.", "The remaining notes are on the crystal's structure and ground state.", "The gap of a halide in r²SCAN+rVV10 is typically 25 to 35% too narrow, by our tests."], "caution": "The crystal's structure or ground state is in some doubt; see the notes after the results.", "values": {"sites": {"Sr": {"Vzz_1e21_V_per_m2": -0.181, "asymmetry": 0.0, "isotope": "87Sr", "quadrupole_coupling_size_MHz": 1.33, "highest_NQR_line_MHz": 0.222}, "Hg": {"Vzz_1e21_V_per_m2": 1.03, "asymmetry": 0.0, "Vzz_axis": "along c", "isotope": "201Hg", "quadrupole_coupling_size_MHz": 9.61, "highest_NQR_line_MHz": 4.8}, "Al": {"Vzz_1e21_V_per_m2": -1.94, "asymmetry": 0.0, "isotope": "27Al", "quadrupole_coupling_size_MHz": 6.87, "highest_NQR_line_MHz": 2.06}, "Br1": {"Vzz_1e21_V_per_m2": 32.4, "asymmetry": 0.0, "isotope": "79Br", "quadrupole_coupling_size_MHz": 241, "highest_NQR_line_MHz": 121}, "Br2": {"Vzz_1e21_V_per_m2": 26.4, "asymmetry": 0.32, "isotope": "79Br", "quadrupole_coupling_size_MHz": 197, "highest_NQR_line_MHz": 100}}}, "structure": {"cell": {"a": 6.864, "c": 29.109}, "sites": [["Sr", "3a", 0, 0, 0], ["Hg", "3b", 0, 0, 0.5], ["Al", "6c", 0, 0, 0.2431], ["Br", "6c", 0, 0, 0.1661], ["Br", "18f", 0.0023, 0.3669, 0.9397]], "relaxed_in": "r²SCAN+rVV10", "starting_structure": "a calculated one from the Alexandria database"}, "ground_state": {"method": "r²SCAN+rVV10", "program": "dft", "energy_above_hull_meV_per_atom": 66, "magnetic_order": "none"}, "notes_on_the_results": {"notes": ["The remaining notes are on the crystal's structure and ground state.", "The crystal's relaxation moved far from the starting structure.", "The crystal's strongest bonds, judged by their lengths, formed layers before its relaxation, and now form a three-dimensional network."]}, "run_times": {"this_property": ["r²SCAN+rVV10 single point with electric field gradients (12 atoms, 108 k-points): 35 s on 4 vCPUs (Intel Xeon)."]}}